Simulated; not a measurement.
{"formula": "Zr2CS", "space_group": "P6_3/mmc", "property": "Seebeck coefficient against doping and temperature", "of": {"carriers": "holes"}, "method": {"name": "Boltzmann equation at a constant relaxation time, on HSE06's bands with spin–orbit coupling, as our own script fitted them to its levels and r²SCAN's", "program": "The DFT code and BoltzTraP2 26.3.1", "known_error": "In our tests on five undoped semimetals at 300 K, it had the wrong sign in two, and missed the measured coefficients by 8 to 79 μV/K, while it gave another, Fe₂VAl, a false gap of about 1 eV. In later tests with the DFT code on ScAs and WSi₂, whose bands overlap by over 1 eV, it had the right signs, and missed their small coefficients by up to 7 μV/K. Our only test on a doped crystal whose bands overlap by over 0.1 eV in r²SCAN was Cu₃SbSe₄, which is really a semiconductor, and there it missed measured coefficients by up to 370 μV/K."}, "notes": ["Each mass is that of one parabolic band with as many holes and the same conductivity or Seebeck coefficient. Those are of the holes alone, and count the undoped crystal's own among them.", "The values without an axis are for grains of all orientations side by side.", "While one sign of carrier conducts, the coefficient depends on how the relaxation time changes with energy, and not on its length. The second set of values has scattering in proportion to the density of states, which in doped crystals missed measurements by more, nearly always falling short, and sometimes had the wrong sign. Among undoped semimetals it had the measured sign in CoSi, NbP, NbAs, TaAs and ScAs, but on r²SCAN's bands not in Fe₂VAl.", "Doping only moves the Fermi level in the static crystal's bands, which is crude at 10²¹ per cm³. Phonon drag and polarons are left out, and whether the crystal can be so doped or so heated isn't calculated."], "caution": "Some of these results are doubtful; see the notes after them.", "structure": {"cell": {"a": 3.427, "c": 12.2}, "sites": [["Zr", "4f", "1/3", "2/3", 0.6003], ["C", "2a", 0, 0, 0], ["S", "2c", "1/3", "2/3", 0.25]], "relaxed_in": "r²SCAN", "starting_structure": "a measured one from the Crystallography Open Database"}, "values": {"seebeck_coefficient_microvolt_per_K": null}, "ground_state": {"method": "r²SCAN", "program": "dft", "energy_above_hull_meV_per_atom": 0, "magnetic_order": "none"}, "notes_on_the_results": {"notes": ["The interpolation puts a band edge 70 meV beyond every calculated level, which is more than our check allows. So the figures are only a guide, and aren't counted as this crystal's values.", "The bands are r²SCAN's, corrected by a fit to HSE06's own levels at 58 k-points. Near the edges the fit misses a point that is left out of it by about 13 meV, on average.", "The bands have an overlap of 1.07 eV, against an overlap of 0.87 eV in r²SCAN with spin–orbit coupling. A narrow gap or an overlap can change much with the method, and these results with it.", "Within 0.3 eV of their top, the valence bands have maxima at a point near k = (0.33, 0.33, 0.19) (4 valleys). Here k is in the reciprocal axes of the conventional cell. Valleys with a barrier of under 15 meV between them count as one.", "BoltzTraP2 interpolated the bands from 651 k-points that symmetry leaves distinct, and misses further points in and around the overlap by about 9 meV.", "If the real crystal has a gap, even HSE06 may leave it too narrow or closed, since the structure was relaxed without one, which can move the bonds that set it.", "The undoped crystal's own electrons and holes change the coefficient by 10 μV/K or more up to 10²¹ per cm³ at 300 K, up to 10²¹ at 600 K and up to 10²¹ at 900 K, and the second set's often at heavier doping and lower temperature too. Those values, of which some even have their sign reversed, hang on the overlap, and on giving electrons and holes the same relaxation time.", "The undoped values hang on the overlap, and the coefficient above all on the assumption that electrons and holes have the same relaxation time. At 300, 600 and 900 K the two sets disagree even in its sign, so the bands alone don't settle it.", "No doping that was calculated gives the coefficient the carriers' own sign, so they have no power factor."]}, "run_times": {"this_property": ["r²SCAN+SOC single point with band energies, 9 runs (8 atoms, 576 k-points): from 10 s (bands at 14 k-points) to 21 s (bands at 124 k-points) on 16 vCPUs (AMD EPYC), summing to 2.5 min.", "Gaussian-process model of a hybrid's correction to the bands, 4 runs: 2 s each on 4 vCPUs (AMD EPYC), summing to 8 s.", "HSE06+SOC single point with band energies, 3 runs (8 atoms, 72 k-points, light settings): from 5.8 min (bands at 13 k-points) to 7.7 min (bands at 18 k-points) on 16 vCPUs (AMD EPYC), summing to 20 min.", "BoltzTraP2, band interpolation and Boltzmann transport (8 atoms, 8 bands, 651 irreducible k-points): 33 s on 4 vCPUs (AMD EPYC).", "BoltzTraP2, band interpolation and search for valleys (8 atoms, 8 bands, 651 irreducible k-points): 28 s on 4 vCPUs (AMD EPYC).", "Together these used 6.1 vCPU-hours."]}}